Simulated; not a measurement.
{"formula": "Ag2PbNpCl8", "space_group": "P-1", "property": "band gap", "method": {"name": "HSE06, without phonons or spin–orbit coupling", "program": "dft", "known_error": "We have no test on such magnets, and in our tests on four magnetic dioxides of actinides HSE06 missed the measured gap by 0.3 eV on average."}, "notes": ["Spin–orbit coupling, which is left out, splits a partly filled f shell, and may change this gap markedly.", "Coordinates of k are in the reciprocal axes of the conventional cell.", "The remaining notes are on the crystal's structure and ground state.", "A partly filled 5f shell has several states in r²SCAN, and a calculation can end in one that is up to 0.1 eV per atom above the lowest, with another gap and another ranking of the magnetic orders.", "The ground state's moments on neptunium are the spins alone, without the orbital moments that spin–orbit coupling brings. The real moments on neptunium, and their order, may be quite different, or they may vanish.", "r²SCAN puts the filled 5f levels of neptunium too high and the empty ones too low, so the real gap may be much wider than r²SCAN's, as it was by 1.5 to 2 eV in our tests of three dioxides.", "r²SCAN+rVV10 can choose the wrong magnetic order, or give one to a crystal that really has none."], "caution": "The crystal's structure or ground state is in some doubt; see the notes after the results.", "values": {"band_gap_eV": 2.25, "gap_type": "direct", "valence_top_at": "zone-boundary point k = (0.5, 0, −0.5)", "conduction_bottom_at": "zone-boundary point k = (0.5, 0, −0.5)", "least_direct_gap_eV": 2.25, "band_gap_with_spin_orbit_eV": null}, "structure": {"cell": {"a": 6.451, "b": 6.38, "c": 8.488, "alpha": 109.14, "beta": 89.71, "gamma": 100.69}, "sites": [["Ag", "2i", 0.5106, 0.7204, 0.1999], ["Pb", "1a", 0, 0, 0], ["Np", "1b", 0, 0, 0.5], ["Cl", "2i", 0.0795, 0.7215, 0.2047], ["Cl", "2i", 0.1328, 0.7693, 0.6685], ["Cl", "2i", 0.3743, 0.2365, 0.51], ["Cl", "2i", 0.4148, 0.2593, 0.0833]], "relaxed_in": "r²SCAN+rVV10", "starting_structure": "a calculated one from the Alexandria database"}, "ground_state": {"method": "r²SCAN+rVV10", "program": "dft", "energy_above_hull_meV_per_atom": 47, "band_gap_eV": 1.06, "band_gap_with_spin_orbit_eV": 1.08, "magnetic_order": "ferromagnetic", "kind_of_order_is_decided_in_this_method": false}, "notes_on_the_results": {"notes": ["Both edges belong to the majority spin.", "The conduction bands are as low at the zone-boundary point k = (0.5, 0, 0), to within 0.01 eV.", "HSE06 with spin–orbit coupling isn't set up here for magnets. The change that the coupling makes in r²SCAN+rVV10 would leave a gap of 2.27 eV, but what it does to this partly filled shell there needn't hold in HSE06.", "The remaining notes are on the crystal's structure and ground state.", "The crystal's relaxation moved far from the starting structure.", "The magnetic order is undecided, since the lowest states are too close to rank with confidence.", "The gap depends on the order: in r²SCAN+rVV10 and on the same k-points, another state, with opposed spins and no net moment, has a gap that is 0.07 eV wider."]}, "run_times": {"this_property": ["HSE06 single point with band energies, 2 runs (12 atoms, 24 k-points, bands at 4 k-points, spin-polarised): 6.3 to 7.7 min each on 16 vCPUs (Intel Xeon).", "PBEsol+U single point, 2 runs (12 atoms, 12 k-points, spin-polarised): 19 to 67 s each on 4 vCPUs (Intel Xeon).", "PBEsol+U search for the lowest filling of the orbitals (12 atoms, 12 k-points, spin-polarised, light settings): 91 s on 4 vCPUs (Intel Xeon).", "Together these used 3.9 vCPU-hours."]}}